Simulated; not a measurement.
{"formula": "AgRh(PO4)2", "space_group": "P-1", "property": "shifts of the vibrations at Γ with pressure", "method": {"name": "harmonic modes at Γ, from force constants by displacements in r²SCAN, in cells with 2% less and more volume, with the shape and atoms relaxed, in the same magnetic order", "program": "The DFT code, with our own scripts for the modes and their slopes", "known_error": "In our only test on a metal, Sb, the slope was nearly twice the measured one, while in 14 insulators without moments, half of 62 measured slopes, all under 10 cm⁻¹ per GPa, were met within 0.4."}, "notes": ["A Grüneisen parameter is −d ln ν/d ln V, and a slope is that times the frequency over the bulk modulus, both at zero pressure and 0 K.", "In our tests, two codes' Grüneisen parameters differed by up to 0.15 for lines above 170 cm⁻¹, and mostly by up to 0.4 for those from 90 to 150, and none under 90 was compared. For a line near 90 cm⁻¹ that pressure softens fast, they were −5.9 and −4.4.", "In our tests on 20 non-magnetic metals in r²SCAN, 1.5 times the k-points along each axis changed the highest line's Grüneisen parameter by 3% or less in 18, and by 10 and 14% in the other two.", "The cell's angles change too, so the axes' changes needn't add up to the volume's.", "The k-points can move a metal's low modes far: in our tests a denser mesh raised one by half in one metal, and made a large imaginary one real in another.", "The remaining notes are on the crystal's structure and ground state.", "Without a U, r²SCAN can turn an insulating oxide or halide with moments into a metal.", "r²SCAN can give a metal moments that are too large, or that the real one lacks, and can choose the wrong order."], "caution": "Some of these results are doubtful; see the notes after them.", "values": {"highest_mode_slope_cm-1_per_GPa": 3.7, "highest_mode_gruneisen_parameter": 0.21, "least_gruneisen_parameter_of_modes_from_50_cm-1": 0.0, "modes": [{"frequency_cm-1": 79, "symmetry": "Au", "allowed_in": "infrared", "gruneisen_parameter": 3.0, "slope_cm-1_per_GPa": 3.8, "kinetic_energy_and_motion": "Ag 72%"}, {"frequency_cm-1": 122, "symmetry": "Ag", "allowed_in": "Raman", "gruneisen_parameter": 0.1, "slope_cm-1_per_GPa": 0.2, "kinetic_energy_and_motion": "O 98%; turns PO₄ groups"}, {"frequency_cm-1": 135, "symmetry": "Au", "allowed_in": "infrared", "gruneisen_parameter": 1.3, "slope_cm-1_per_GPa": 2.7, "kinetic_energy_and_motion": "Ag 47%, O 32%, Rh 20%"}, {"frequency_cm-1": 152, "symmetry": "Au", "allowed_in": "infrared", "gruneisen_parameter": 0.0, "slope_cm-1_per_GPa": -0.1, "kinetic_energy_and_motion": "O 78%; turns PO₄ groups"}, {"frequency_cm-1": 171, "symmetry": "Ag", "allowed_in": "Raman", "gruneisen_parameter": 0.26, "slope_cm-1_per_GPa": 0.7, "kinetic_energy_and_motion": "O 71%, P 29%; shifts PO₄ groups"}, {"frequency_cm-1": 177, "symmetry": "Au", "allowed_in": "infrared", "gruneisen_parameter": 2.29, "slope_cm-1_per_GPa": 6.5, "kinetic_energy_and_motion": "Ag 60%, O 26%"}, {"frequency_cm-1": 217, "symmetry": "Ag", "allowed_in": "Raman", "gruneisen_parameter": 1.0, "slope_cm-1_per_GPa": 3.5, "kinetic_energy_and_motion": "O 77%, P 23%; shifts PO₄ groups"}, {"frequency_cm-1": 246, "symmetry": "Ag", "allowed_in": "Raman", "gruneisen_parameter": 0.18, "slope_cm-1_per_GPa": 0.7, "kinetic_energy_and_motion": "O 76%, P 24%; shifts PO₄ groups"}, {"frequency_cm-1": 248, "symmetry": "Au", "allowed_in": "infrared", "gruneisen_parameter": 0.48, "slope_cm-1_per_GPa": 1.9, "kinetic_energy_and_motion": "O 98%; turns PO₄ groups"}, {"frequency_cm-1": 274, "symmetry": "Ag", "allowed_in": "Raman", "gruneisen_parameter": 0.87, "slope_cm-1_per_GPa": 3.9, "kinetic_energy_and_motion": "O 99%; turns PO₄ groups"}, {"frequency_cm-1": 287, "symmetry": "Au", "allowed_in": "infrared", "gruneisen_parameter": 0.48, "slope_cm-1_per_GPa": 2.2, "kinetic_energy_and_motion": "O 41%, Rh 35%"}, {"frequency_cm-1": 313, "symmetry": "Au", "allowed_in": "infrared", "gruneisen_parameter": 0.64, "slope_cm-1_per_GPa": 3.2, "kinetic_energy_and_motion": "O 55%, Rh 42%"}, {"frequency_cm-1": 335, "symmetry": "Au", "allowed_in": "infrared", "gruneisen_parameter": 0.25, "slope_cm-1_per_GPa": 1.3, "kinetic_energy_and_motion": "O 60%, Rh 28%"}, {"frequency_cm-1": 373, "symmetry": "Ag", "allowed_in": "Raman", "gruneisen_parameter": 1.02, "slope_cm-1_per_GPa": 6.1, "kinetic_energy_and_motion": "O 87%; turns PO₄ groups"}, {"frequency_cm-1": 418, "symmetry": "Ag", "allowed_in": "Raman", "gruneisen_parameter": 0.0, "slope_cm-1_per_GPa": 0.0, "kinetic_energy_and_motion": "O 91%; bends PO₄ groups"}, {"frequency_cm-1": 429, "symmetry": "Au", "allowed_in": "infrared", "gruneisen_parameter": 0.71, "slope_cm-1_per_GPa": 4.9, "kinetic_energy_and_motion": "O 70%, P 17%; bends PO₄ groups"}, {"frequency_cm-1": 459, "symmetry": "Au", "allowed_in": "infrared", "gruneisen_parameter": 0.26, "slope_cm-1_per_GPa": 1.9, "kinetic_energy_and_motion": "O 65%, Rh 23%"}, {"frequency_cm-1": 460, "symmetry": "Ag", "allowed_in": "Raman", "gruneisen_parameter": 0.39, "slope_cm-1_per_GPa": 2.9, "kinetic_energy_and_motion": "O 99%; bends PO₄ groups"}, {"frequency_cm-1": 484, "symmetry": "Au", "allowed_in": "infrared", "gruneisen_parameter": 0.38, "slope_cm-1_per_GPa": 3.0, "kinetic_energy_and_motion": "O 61%, P 31%; bends PO₄ groups"}, {"frequency_cm-1": 498, "symmetry": "Ag", "allowed_in": "Raman", "gruneisen_parameter": 0.32, "slope_cm-1_per_GPa": 2.6, "kinetic_energy_and_motion": "O 62%, P 38%; bends PO₄ groups"}, {"frequency_cm-1": 519, "symmetry": "Ag", "allowed_in": "Raman", "gruneisen_parameter": 0.16, "slope_cm-1_per_GPa": 1.4, "kinetic_energy_and_motion": "O 71%, P 29%; bends PO₄ groups"}, {"frequency_cm-1": 526, "symmetry": "Au", "allowed_in": "infrared", "gruneisen_parameter": 0.57, "slope_cm-1_per_GPa": 4.9, "kinetic_energy_and_motion": "O 78%; bends PO₄ groups"}, {"frequency_cm-1": 547, "symmetry": "Au", "allowed_in": "infrared", "gruneisen_parameter": 0.22, "slope_cm-1_per_GPa": 2.0, "kinetic_energy_and_motion": "O 67%, P 24%; bends PO₄ groups"}, {"frequency_cm-1": 624, "symmetry": "Ag", "allowed_in": "Raman", "gruneisen_parameter": 0.52, "slope_cm-1_per_GPa": 5.3, "kinetic_energy_and_motion": "O 72%, P 28%; bends PO₄ groups"}, {"frequency_cm-1": 654, "symmetry": "Au", "allowed_in": "infrared", "gruneisen_parameter": 0.42, "slope_cm-1_per_GPa": 4.5, "kinetic_energy_and_motion": "O 67%, P 24%; bends PO₄ groups"}, {"frequency_cm-1": 835, "symmetry": "Ag", "allowed_in": "Raman", "gruneisen_parameter": 0.33, "slope_cm-1_per_GPa": 4.4, "kinetic_energy_and_motion": "O 69%, P 31%; stretches P–O antisymmetrically"}, {"frequency_cm-1": 854, "symmetry": "Au", "allowed_in": "infrared", "gruneisen_parameter": 0.49, "slope_cm-1_per_GPa": 6.8, "kinetic_energy_and_motion": "O 70%, P 30%; stretches P–O antisymmetrically"}, {"frequency_cm-1": 924, "symmetry": "Au", "allowed_in": "infrared", "gruneisen_parameter": 0.2, "slope_cm-1_per_GPa": 3.0, "kinetic_energy_and_motion": "O 71%, P 28%; stretches P–O antisymmetrically"}, {"frequency_cm-1": 930, "symmetry": "Ag", "allowed_in": "Raman", "gruneisen_parameter": 0.09, "slope_cm-1_per_GPa": 1.3, "kinetic_energy_and_motion": "O 71%, P 29%; stretches P–O antisymmetrically"}, {"frequency_cm-1": 974, "symmetry": "Au", "allowed_in": "infrared", "gruneisen_parameter": 0.07, "slope_cm-1_per_GPa": 1.1, "kinetic_energy_and_motion": "O 86%; stretches P–O"}, {"frequency_cm-1": 976, "symmetry": "Ag", "allowed_in": "Raman", "gruneisen_parameter": 0.08, "slope_cm-1_per_GPa": 1.2, "kinetic_energy_and_motion": "O 95%; stretches P–O"}, {"frequency_cm-1": 1079, "symmetry": "Au", "allowed_in": "infrared", "gruneisen_parameter": 0.22, "slope_cm-1_per_GPa": 3.8, "kinetic_energy_and_motion": "O 66%, P 34%; stretches P–O antisymmetrically"}, {"frequency_cm-1": 1103, "symmetry": "Ag", "allowed_in": "Raman", "gruneisen_parameter": 0.21, "slope_cm-1_per_GPa": 3.7, "kinetic_energy_and_motion": "O 62%, P 38%; stretches P–O antisymmetrically"}], "bulk_modulus_GPa": 62, "percent_change_of_axes_for_1_percent_of_volume": {"a": 0.21, "b": 0.43, "c": 0.57}}, "structure": {"cell": {"a": 4.702, "b": 4.836, "c": 6.983, "alpha": 85.86, "beta": 88.98, "gamma": 66.1}, "sites": [["Ag", "1a", 0, 0, 0], ["Rh", "1b", 0, 0, 0.5], ["P", "2i", 0.3541, 0.3359, 0.719], ["O", "2i", 0.2383, 0.2396, 0.5421], ["O", "2i", 0.25, 0.2603, 0.9132], ["O", "2i", 0.2609, 0.6835, 0.6943], ["O", "2i", 0.2788, 0.8204, 0.2819]], "relaxed_in": "r²SCAN", "starting_structure": "a calculated one, made by putting other elements into a structure from the Materials Project or the Crystallography Open Database and relaxing it with the learned potential PET-OMat"}, "ground_state": {"method": "r²SCAN", "program": "dft", "energy_above_hull_meV_per_atom": 25, "magnetic_order": "ferromagnetic", "kind_of_order_is_decided_in_this_method": false}, "notes_on_the_results": {"notes": ["If it's really a metal, free electrons largely hide the infrared lines.", "A separate calculation of its harmonic spectrum, by frozen waves, found no imaginary mode at its own wavevectors.", "The remaining notes are on the crystal's structure and ground state.", "The crystal's relaxation began in space group C2/m with 12 atoms in the primitive cell, and didn't keep that symmetry.", "The magnetic order is undecided, since the lowest states are too close to rank with confidence.", "The ground state leaves out spin–orbit coupling, which is strong on Rh, and can change or remove the moments, and with them the order and any gap."]}, "run_times": {"this_property": ["r²SCAN relaxation in a fixed cell, 9 runs (24 atoms, 320 k-points, spin-polarised): from 2.4 min (3 steps) to 3.8 min (5 steps) on 16 vCPUs (AMD EPYC), summing to 28 min.", "r²SCAN finite-difference Γ-point phonons with their ground state, 3 runs (24 atoms, 320 k-points, spin-polarised): 1.8 to 2.0 h each on 16 vCPUs (Intel Xeon), summing to 5.6 h.", "Together these used 98 vCPU-hours."]}}